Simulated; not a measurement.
{"formula": "RuP3O9", "space_group": "P-1", "property": "electric field gradients and quadrupole couplings", "method": {"name": "r²SCAN", "program": "dft", "known_error": "In our tests on 74 crystals, none a known magnet or with a U, 83 quadrupole couplings lay typically 10% from the measured ones, but small ones can be far off, and in four salts with nearly degenerate d orbitals Fe's Mössbauer splittings were mostly 1.6 to 3 times too large."}, "notes": ["The gradients are for atoms at rest. Vzz is the tensor's principal value of largest size. A coupling is the size of eQVzz/h, for the isotope's tabulated quadrupole moment Q (Stone, IAEA, INDC(NDS)-0833, 2021). A site's number counts its element's sites in the structure's order.", "The gradients are those of the magnetic state, whose order, uneven filling of the orbitals or slight distortion can give a site a gradient or an asymmetry that the structure's symmetry forbids. Where it makes a site's atoms differ, the largest is given. An NQR line leaves out the hyperfine field of that order, which would split it.", "The remaining notes are on the crystal's structure and ground state.", "r²SCAN can choose the wrong magnetic order, or give one to a crystal that really has none."], "caution": "The crystal's structure or ground state is in some doubt; see the notes after the results.", "structure": {"cell": {"a": 5.05, "b": 7.043, "c": 10.4, "alpha": 98.76, "beta": 92.14, "gamma": 91.88}, "sites": [["Ru", "1a", 0, 0, 0], ["Ru", "1g", 0, 0.5, 0.5], ["P", "2i", 0.2417, 0.3066, 0.2314], ["P", "2i", 0.473, 0.049, 0.8211], ["P", "2i", 0.4978, 0.3366, 0.6417], ["O", "2i", 0.0904, 0.2949, 0.3513], ["O", "2i", 0.0898, 0.2639, 0.1032], ["O", "2i", 0.1838, 0.0759, 0.8443], ["O", "2i", 0.2044, 0.362, 0.627], ["O", "2i", 0.3341, 0.877, 0.0696], ["O", "2i", 0.3393, 0.6625, 0.4746], ["O", "2i", 0.3833, 0.512, 0.2371], ["O", "2i", 0.4613, 0.86, 0.3057], ["O", "2i", 0.4887, 0.1717, 0.2321]], "relaxed_in": "r²SCAN", "starting_structure": "a calculated one from the Materials Project"}, "values": {"sites": {"Ru1": {"Vzz_1e21_V_per_m2": -20.7, "asymmetry": 0.11, "isotope": "101Ru", "quadrupole_coupling_size_MHz": 231, "highest_NQR_line_MHz": 69.0}, "Ru2": {"Vzz_1e21_V_per_m2": -19.6, "asymmetry": 0.26, "isotope": "101Ru", "quadrupole_coupling_size_MHz": 218, "highest_NQR_line_MHz": 64.5}, "P1": {"Vzz_1e21_V_per_m2": -7.04, "asymmetry": 0.54}, "P2": {"Vzz_1e21_V_per_m2": -6.85, "asymmetry": 0.49}, "P3": {"Vzz_1e21_V_per_m2": -6.53, "asymmetry": 0.68}, "O1": {"Vzz_1e21_V_per_m2": 10.1, "asymmetry": 0.36, "Vzz_axis": "at 17° to its shortest bond (to P)", "isotope": "17O", "quadrupole_coupling_size_MHz": 6.28, "highest_NQR_line_MHz": 1.84}, "O2": {"Vzz_1e21_V_per_m2": 9.7, "asymmetry": 0.47, "Vzz_axis": "at 19° to its shortest bond (to P)", "isotope": "17O", "quadrupole_coupling_size_MHz": 6.01, "highest_NQR_line_MHz": 1.73}, "O3": {"Vzz_1e21_V_per_m2": 9.45, "asymmetry": 0.36, "Vzz_axis": "at 19° to its shortest bond (to P)", "isotope": "17O", "quadrupole_coupling_size_MHz": 5.85, "highest_NQR_line_MHz": 1.71}, "O4": {"Vzz_1e21_V_per_m2": 10.1, "asymmetry": 0.23, "Vzz_axis": "at 16° to its shortest bond (to P)", "isotope": "17O", "quadrupole_coupling_size_MHz": 6.23, "highest_NQR_line_MHz": 1.85}, "O5": {"Vzz_1e21_V_per_m2": 10.1, "asymmetry": 0.47, "Vzz_axis": "at 17° to its shortest bond (to P)", "isotope": "17O", "quadrupole_coupling_size_MHz": 6.24, "highest_NQR_line_MHz": 1.8}, "O6": {"Vzz_1e21_V_per_m2": 10.2, "asymmetry": 0.47, "Vzz_axis": "at 17° to its shortest bond (to P)", "isotope": "17O", "quadrupole_coupling_size_MHz": 6.33, "highest_NQR_line_MHz": 1.82}, "O7": {"Vzz_1e21_V_per_m2": 13.6, "asymmetry": 0.42, "Vzz_axis": "at 24° to its shortest bond (to P)", "isotope": "17O", "quadrupole_coupling_size_MHz": 8.43, "highest_NQR_line_MHz": 2.45}, "O8": {"Vzz_1e21_V_per_m2": 14.2, "asymmetry": 0.4, "Vzz_axis": "at 21° to its shortest bond (to P)", "isotope": "17O", "quadrupole_coupling_size_MHz": 8.8, "highest_NQR_line_MHz": 2.56}, "O9": {"Vzz_1e21_V_per_m2": 13.8, "asymmetry": 0.42, "Vzz_axis": "at 23° to its shortest bond (to P)", "isotope": "17O", "quadrupole_coupling_size_MHz": 8.54, "highest_NQR_line_MHz": 2.48}}}, "ground_state": {"method": "r²SCAN", "program": "dft", "energy_above_hull_meV_per_atom": 0, "magnetic_order": "ferrimagnetic"}, "notes_on_the_results": {"notes": ["By Löwdin's projections, O7's p orbital along the axis of Vzz holds 1.47 electrons, and the two across it 1.80 each on average; O8's p orbital along the axis of Vzz holds 1.47 electrons, and the two across it 1.81 each on average; O9's p orbital along the axis of Vzz holds 1.48 electrons, and the two across it 1.80 each on average. These counts move charge from anions to cations, so they compare only between sites with like neighbours, and to about 0.03 electron. They can explain a change of tens of percent in a gradient, but no smaller one.", "The remaining notes are on the crystal's structure and ground state.", "Its opposed Ru moments are equal, as in an antiferromagnet, and it counts as ferrimagnetic only because no symmetry relates their sites.", "Without a U, the gap in r²SCAN of a compound with moments on an open d shell can be several times too narrow.", "The ground state leaves out spin–orbit coupling, which is strong on Ru, and can change or remove the moments, and with them the order and any gap."]}, "run_times": {"this_property": ["r²SCAN single point with electric field gradients (26 atoms, 128 k-points, spin-polarised): 56 s on 16 vCPUs (AMD EPYC).", "r²SCAN single point (26 atoms, 128 k-points, spin-polarised): 85 s on 16 vCPUs (Intel Xeon).", "Together these used 38 vCPU-minutes."]}}